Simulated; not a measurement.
{"formula": "SrCaTeSe", "space_group": "R3m", "property": "point defect", "of": {"defect": "Ca on Sr's site"}, "method": {"name": "HSE06 supercell at one k-point, with the atoms held where r²SCAN+rVV10 left them after a search in PBEsol, and corrected for its size", "program": "VASP 6.6.1, with our DFT code for the band gap and the permittivities, and pydefect 0.10.1 for the correction"}, "notes": ["Charges from +2 to −2 were calculated, in a supercell of 48 atoms whose images lie 11.8 Å apart. There, at one mean-value k-point, away from Γ, VASP relaxed 17 defect structures with PBEsol, and then, with r²SCAN+rVV10, the best at each charge that the defect held. A relaxation stops, often at its first step in the second functional, once it is predicted to gain under 4 meV more in the first or 8 meV in the second, and that gain is counted. One that runs out of steps may have up to 50 meV left. The size correction (after Kumagai and Oba) uses a static permittivity of 10.8 to 10.9 by axis.", "An electron that might trap itself beside it wasn't sought. Only the nearest neighbours are listed, so longer bonds may be left out.", "The remaining notes are on the crystal's structure and ground state.", "The gap in r²SCAN+rVV10 is typically 20 to 30% too narrow, by our tests.", "With spin–orbit coupling a gap in r²SCAN+rVV10 is usually too narrow, so it needn't be nearer the real one than the gap without."], "caution": "Some of these results are doubtful; see the notes after them.", "values": {"host_band_gap_eV": 2.41, "stable_charges": [0], "transition_levels": []}, "structure": {"cell": {"a": 4.442, "c": 21.86}, "sites": [["Sr", "3a", 0, 0, 0], ["Ca", "3a", 0, 0, 0.4895], ["Te", "3a", 0, 0, 0.2401], ["Se", "3a", 0, 0, 0.7486]], "relaxed_in": "r²SCAN+rVV10", "starting_structure": "a calculated one from the Alexandria database"}, "ground_state": {"method": "r²SCAN+rVV10", "program": "our DFT code", "energy_above_hull_meV_per_atom": 42, "magnetic_order": "none"}, "notes_on_the_results": {"notes": ["VASP then ran HSE06 on one of the defect's structures and on the perfect cell, with the atoms held. Those are the states that were stable in r²SCAN or might become so, and the hybrid hasn't tested any other charge. The valence-band top is the perfect cell's highest level, moved by r²SCAN's step from its k-point to the true top, and the gap of 2.4 eV is HSE06's by our DFT code. These values leave out spin–orbit coupling, which narrows the ground state's gap by 0.24 eV.", "The defect is neutral at every Fermi level, with no level found in the gap. No positive state was found to be stable in the gap. No negative state was found to be stable in the gap.", "Counting from the valence-band top, the study from r²SCAN+rVV10's energies, in the same gap, has no level in the gap.", "At a charge of 0, it has 3 Se at 3.05 Å and 3 Te at 3.21 Å, where Sr had 3 Se at 3.13 Å and 3 Te at 3.28 Å.", "HSE06 often makes so wide a gap too narrow, by a few tenths of an eV or, in the widest, by over 2 eV, so levels may lie further from one edge or both than is given, and one just inside the true gap may be missed."], "on_the_method": {"known_error": "This sort of defect wasn't checked systematically, but donors' levels deeper than 0.1 eV were 0.3 eV from measured ones on average, and anion vacancies' 0.5 eV."}}, "run_times": {"this_property": ["Our DFT code, r²SCAN single point, 2 runs (4 atoms): 6 s (108 k-points) and 10 s (338 k-points) on 4 vCPUs (AMD EPYC).", "Our DFT code, r²SCAN single point with band energies, 2 runs (4 atoms, 108 k-points): 8 s (bands at 8 k-points) and 13 s (bands at 69 k-points) on 4 vCPUs (AMD EPYC).", "Our DFT code, HSE06 single point (4 atoms, 108 k-points): 14 s on 16 vCPUs (AMD EPYC).", "Our DFT code, r²SCAN single point with band energies (4 atoms, 196 k-points, bands at 4 k-points): 7 s on 4 vCPUs (AMD EPYC).", "Our DFT code, r²SCAN DFPT Γ-point phonons, permittivity and Born charges with their ground state (4 atoms, 108 k-points, further k-points of its own for the field's response): 47 s on 4 vCPUs (AMD EPYC).", "pydefect, finite-size charge corrections, 17 runs: 1 to 3 s each on 4 vCPUs (AMD EPYC), summing to 37 s.", "Its runs, timed or not, include those on the perfect crystal, and the semilocal search for the defect's structures."]}}